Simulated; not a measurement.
{"formula": "MgMnV(PO4)2F2", "space_group": "P1", "property": "orbital make-up of the electronic states", "method": {"name": "r²SCAN+U (U = 1.7 eV on Mn and 1 eV on V), with Löwdin's projections of the states", "program": "our DFT code", "known_error": "In our tests on eleven compounds of Cr to Ni, VASP's U, which acts on other orbitals than our DFT code's, gave the d states 1 to 9 points more of the valence edge, in one made the lowest empty state another band's, and moved the d states' centre up by up to 0.4 eV and the anion's p down by up to 0.6 in the five where those were compared, while another choice of orbitals often changes a share by 10 to 60% of itself."}, "notes": ["Our DFT code projects the states on free atoms' orbitals, made orthogonal by Löwdin's method, and our own script averages over energy, so counts and shares are approximate.", "A shell's centre is the mean energy of the middle 80% of its filled states, over all its element's atoms, and its marks are the means around their 10% and 90% points. Its count includes its share of the bonds, so a formally empty shell has one too.", "What a shell has below the lowest energy that is counted, as in the 2s bands of N, O and F, is left out, so its count can be short.", "Energies are from the valence-band top, and states are counted down to −12 eV. A shell may have gaps between its marks, so its centre is a mean and needn't be a level. Weight in a distant band can pull a mark far out, and the centre too.", "The U lowers the filled states of the shell that it acts on and raises the empty ones, so these figures depend on its size.", "The shares of the highest filled and the lowest empty state are means over any states that are degenerate with them. Those within 0.3 eV can differ, since a flatter band nearby can outweigh that state.", "The rest of the states lies in shells that aren't named, such as most elements' outer s, or in no orbital, as between the atoms. Most metals' empty p shells aren't projected on, so their neighbours' counts and shares take in part of that weight.", "The remaining notes are on the crystal's structure and ground state.", "In our tests on oxides, the gap in r²SCAN with a U missed measured ones by 0.5 eV on average, and was about as often too wide as too narrow.", "r²SCAN+U can choose the wrong magnetic order, or give one to a crystal that really has none."], "caution": "The crystal's structure or ground state is in some doubt; see the notes after the results.", "structure": {"cell": {"a": 5.201, "b": 5.268, "c": 7.288, "alpha": 110, "beta": 104.38, "gamma": 97.52}, "sites": [["Mg", "1a", 0, 0, 0], ["Mn", "1a", 0.6005, 0.9441, 0.346], ["V", "1a", 0.0887, 0.433, 0.8224], ["P", "1a", 0.5346, 0.571, 0.5993], ["P", "1a", 0.6379, 0.3192, 0.0753], ["O", "1a", 0.3257, 0.2278, 0.9755], ["O", "1a", 0.3813, 0.5906, 0.7557], ["O", "1a", 0.455, 0.7752, 0.5], ["O", "1a", 0.4623, 0.2745, 0.4367], ["O", "1a", 0.7291, 0.6212, 0.2226], ["O", "1a", 0.7399, 0.1127, 0.1725], ["O", "1a", 0.7948, 0.2718, 0.9156], ["O", "1a", 0.8433, 0.6671, 0.7273], ["F", "1a", 0.2008, 0.7604, 0.088], ["F", "1a", 0.9712, 0.1202, 0.5791]], "relaxed_in": "r²SCAN+U (U = 1.7 eV on Mn and 1 eV on V)", "starting_structure": "a calculated one from the Materials Project"}, "values": {"filled_shells": {"Mn 3d": {"electrons_per_atom": 4.8, "centre_eV": -4.35, "lower_mark_eV": -7.1, "upper_mark_eV": -1.8}, "V 3d": {"electrons_per_atom": 3.0, "centre_eV": -2.46, "lower_mark_eV": -7.0, "upper_mark_eV": -0.1}, "P 3p": {"electrons_per_atom": 1.0, "centre_eV": -6.76, "lower_mark_eV": -7.9, "upper_mark_eV": -3.9}, "O 2p": {"electrons_per_atom": 5.1, "centre_eV": -4.52, "lower_mark_eV": -8.0, "upper_mark_eV": -2.1}, "F 2p": {"electrons_per_atom": 5.7, "centre_eV": -5.39, "lower_mark_eV": -6.8, "upper_mark_eV": -3.6}}, "shares_within_0.3_eV_of_the_valence_band_top_percent": {"V 3d": 70, "O 2p": 22, "Mn 3d": 3, "F 2p": 2, "P 3p": 1, "the rest": 2}, "shares_within_0.3_eV_of_the_conduction_band_bottom_percent": {"Mn 3d": 53, "O 2p": 33, "V 3d": 4, "P 3p": 1, "the rest": 8}, "shares_of_the_highest_filled_state_percent": {"V 3d": 70, "O 2p": 26, "P 3p": 1, "F 2p": 1, "Mn 3d": 1, "the rest": 2}, "shares_of_the_lowest_empty_state_percent": {"Mn 3d": 49, "O 2p": 30, "V 3d": 10, "P 3p": 2, "F 2p": 1, "the rest": 9}}, "ground_state": {"method": "r²SCAN+U", "program": "our DFT code", "energy_above_hull_meV_per_atom": 66, "magnetic_order": "antiferromagnetic"}, "notes_on_the_results": {"notes": ["The remaining notes are on the crystal's structure and ground state.", "Another structure of this formula, one from the Materials Project in space group P-1, lies 11 meV per atom below the crystal.", "The electrons with a U may settle in several states, and this is the lowest that a search found in this cell."]}, "run_times": {"this_property": ["Our DFT code, r²SCAN+U single point with density of states (30 atoms, 90 k-points, 576-point k-mesh for the density of states, spin-polarised): 8.2 min on 16 vCPUs (AMD EPYC)."]}}